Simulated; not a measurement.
{"formula": "Ga4AsP3", "space_group": "P-43m", "property": "surface energy and band edges", "of": {"face": "(1 1 1)", "terminations": ["half a plane of Ga, with AsP3 at 0.81 Å beneath it as cut", "half a plane of Ga, with AsP3 at 2.40 Å beneath it as cut"]}, "method": {"name": "r²SCAN on a slab", "program": "dft"}, "notes": ["The cut leaves half of one plane on each side, and a face that ends in a whole plane can have very different values.", "The cut breaks 13.3 Ga–P (2.37 Å) and 1.9 Ga–As (2.42 Å) bonds per nm², for the two new faces together.", "The slab's two sides differ, so its energy and stress are their means, and any pair of numbers is in the order of the terminations.", "The slab is bare and stoichiometric. A learned potential (PET-OMat) chose its cut.", "The remaining notes are on the crystal's structure and ground state.", "The gap in r²SCAN is typically 20 to 30% too narrow, by our tests."], "caution": "Some of these results are doubtful; see the notes after them.", "structure": {"cell": {"a": 5.505}, "sites": [["Ga", "4e", 0.2542, 0.2542, 0.2542], ["As", "1a", 0, 0, 0], ["P", "3c", 0, 0.5, 0.5]], "relaxed_in": "r²SCAN", "starting_structure": "an ordered model of a disordered alloy, made by putting other elements into a structure from the Materials Project or the Crystallography Open Database and relaxing it with the learned potential PET-OMat", "slab": {"atoms": 48, "thickness_A": 19.1, "surface_cell": {"a": 7.78, "b": 7.78, "gamma": 60.0}}}, "values": {"mean_surface_energy_J_per_m2": null, "ionisation_energy_eV": null, "electron_affinity_eV": null}, "ground_state": {"method": "r²SCAN", "program": "dft", "energy_above_hull_meV_per_atom": 6, "magnetic_order": "none"}, "notes_on_the_results": {"notes": ["As cut, the slab has an electric field inside, from a polar cut or from charge that passes between its sides, and it wasn't relaxed. Another termination of this face needn't have one. Such a field tilts a slab's levels, and makes its energy depend on its thickness. So its figures are unreliable, and none is given as a value."], "on_the_method": {"known_error": "None applies, since it gives no value."}}, "run_times": {"this_property": ["The learned potential PET-OMat, first guess at the structure, which DFT may not use (8 atoms): 9 s on 4 vCPUs (AMD EPYC).", "The learned potential PET-OMat, screening and relaxations of candidate slabs, 4 runs (at most 128 atoms): from 33 s (1 face) to 2.6 min (9 faces) on 16 vCPUs, summing to 5.2 min.", "r²SCAN single point, 15 runs (cell with vacuum): from 13 s (32 atoms, 16 k-points) to 4.2 min (64 atoms, 42 k-points) on 16 vCPUs (AMD EPYC), summing to 14 min.", "r²SCAN single point, 13 runs: from 10 s (8 atoms, 80 k-points) to 2.3 min (8 atoms, 1,218 k-points) on 4 vCPUs (AMD EPYC), summing to 7.1 min.", "r²SCAN relaxation in a fixed cell, 6 runs (cell with vacuum): from 13 s (24 atoms, 9 k-points, 4 steps) to 56 s (64 atoms, 6 k-points, 6 steps) on 16 vCPUs (AMD EPYC), summing to 3.0 min.", "r²SCAN single point with band energies, 3 runs (cell with vacuum): from 32 s (32 atoms, 16 k-points, bands at 24 k-points) to 1.8 min (64 atoms, 8 k-points, bands at 18 k-points) on 16 vCPUs (AMD EPYC), summing to 3.1 min.", "r²SCAN single point with band energies (8 atoms, 54 k-points, bands at 1 k-point): 7 s on 4 vCPUs (AMD EPYC).", "HSE06 single point with band energies (8 atoms, 54 k-points, bands at 1 k-point): 17 s on 16 vCPUs (AMD EPYC).", "HSE06 single point, 3 runs (cell with vacuum): from 3.5 min (24 atoms, 6 k-points) to 19 min (48 atoms, 6 k-points) on 16 vCPUs (AMD EPYC), summing to 26 min.", "Together these used 14 vCPU-hours.", "These runs were for 7 cuts of its faces together."]}}